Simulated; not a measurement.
{"formula": "BaCuN", "space_group": "C2/c", "property": "Seebeck coefficient against doping and temperature", "of": {"carriers": "electrons"}, "method": {"name": "Boltzmann equation at a constant relaxation time, on r²SCAN's bands with spin–orbit coupling", "program": "The DFT code and BoltzTraP2 26.3.1", "known_error": "In our tests on six undoped semimetals at 300 K, it had the wrong sign in four, and missed the measured coefficients by 9 to 177 μV/K. In later tests with the DFT code on ScAs and WSi₂, whose bands overlap by over 1 eV, it had the right signs, and missed their small coefficients by up to 7 μV/K. In our tests on 18 doped crystals with gaps under 1 eV in r²SCAN, it missed 76 measured coefficients by 24 μV/K in the median, and nine in ten by under 100. Our checks add no k-points between the lines that a note describes, so a value can occasionally be off by several times what they show, above all where many bands cross near an edge, as in a supercell."}, "notes": ["The undoped values hang on the gap, and the coefficient above all on the assumption that electrons and holes have the same relaxation time.", "Each mass is that of one parabolic band with as many electrons and the same conductivity or Seebeck coefficient. Those are of the electrons alone, and count the undoped crystal's own among them.", "The values without an axis are for grains of all orientations side by side. In so low a symmetry the axes are the conductivity's principal ones, which are found anew at each doping and temperature.", "While one sign of carrier conducts, the coefficient depends on how the relaxation time changes with energy, and not on its length. The second set of values has scattering in proportion to the density of states, which in doped crystals missed measurements by more, nearly always falling short, and sometimes had the wrong sign.", "Doping only moves the Fermi level in the static crystal's bands, which is crude at 10²¹ per cm³. Phonon drag and polarons are left out, and whether the crystal can be so doped or so heated isn't calculated."], "caution": "Some of these results are doubtful; see the notes after them.", "structure": {"cell": {"a": 14.402, "b": 5.574, "c": 9.494, "beta": 102.79}, "sites": [["Ba", "4e", 0, 0.2827, 0.25], ["Ba", "8f", 0.1684, 0.2383, 0.6292], ["Cu", "4c", 0.25, 0.25, 0], ["Cu", "8f", 0.0743, 0.2315, 0.9413], ["N", "4a", 0, 0, 0], ["N", "8f", 0.1587, 0.457, 0.8942]], "relaxed_in": "r²SCAN", "starting_structure": "a measured one from the Crystallography Open Database"}, "values": {"net_doping_per_cm3": [1e+18, 1e+19, 1e+20, 1e+21], "seebeck_coefficient_microvolt_per_K": {"300 K": [-47, -68, -49, null], "600 K": [-64, -70, -82, null], "900 K": [-76, -78, -90, null]}, "seebeck_coefficient_with_scattering_by_density_of_states_microvolt_per_K": {"300 K": [-122, -114, -24, null], "600 K": [-101, -96, -52, null], "900 K": [-86, -84, -62, null]}, "seebeck_coefficient_by_axis_microvolt_per_K": {"best conducting": {"300 K": [-48, -69, -44, null], "600 K": [-62, -67, -75, null], "900 K": [-63, -65, -76, null]}, "second": {"300 K": [-47, -66, -50, null], "600 K": [-65, -71, -84, null], "900 K": [-86, -88, -96, null]}, "third": {"300 K": [-46, -70, -57, null], "600 K": [-65, -73, -95, null], "900 K": [-85, -88, -105, null]}}, "conductivity_over_relaxation_time_1e18_per_ohm_m_s": {"300 K": [1.8, 2.0, 7.0, null], "600 K": [4.1, 4.3, 7.3, null], "900 K": [6.9, 7.0, 9.0, null]}, "conductivity_over_relaxation_time_by_axis_1e18_per_ohm_m_s": {"best conducting": {"300 K": [2.4, 2.7, 9.2, null], "600 K": [5.4, 5.6, 9.3, null], "900 K": [8.7, 8.8, 11, null]}, "second": {"300 K": [2.0, 2.2, 7.5, null], "600 K": [4.5, 4.6, 7.9, null], "900 K": [7.4, 7.6, 9.8, null]}, "third": {"300 K": [0.97, 1.1, 4.3, null], "600 K": [2.5, 2.6, 4.7, null], "900 K": [4.6, 4.7, 6.2, null]}}, "undoped_seebeck_coefficient_microvolt_per_K": {"300 K": -44, "600 K": -63, "900 K": -76}, "undoped_seebeck_coefficient_with_scattering_by_density_of_states_microvolt_per_K": {"300 K": -123, "600 K": -101, "900 K": -87}, "undoped_seebeck_coefficient_by_axis_microvolt_per_K": {"best conducting": {"300 K": -45, "600 K": -62, "900 K": -63}, "second": {"300 K": -44, "600 K": -65, "900 K": -86}, "third": {"300 K": -43, "600 K": -64, "900 K": -85}}, "undoped_conductivity_over_relaxation_time_1e18_per_ohm_m_s": {"300 K": 1.8, "600 K": 4.1, "900 K": 6.9}, "undoped_conductivity_over_relaxation_time_by_axis_1e18_per_ohm_m_s": {"best conducting": {"300 K": 2.4, "600 K": 5.4, "900 K": 8.6}, "second": {"300 K": 1.9, "600 K": 4.5, "900 K": 7.4}, "third": {"300 K": 0.97, "600 K": 2.5, "900 K": 4.6}}, "undoped_carriers_of_each_sign_per_cm3": {"300 K": 1.7e+19, "600 K": 4.7e+19, "900 K": 9.2e+19}, "fermi_level_above_the_conduction_band_bottom_eV": {"300 K": [0.03, 0.04, 0.16, null], "600 K": [0.07, 0.07, 0.16, null], "900 K": [0.11, 0.12, 0.18, null]}, "conductivity_mass_in_electron_masses": {"300 K": [0.36, 0.36, 0.4, null], "600 K": [0.39, 0.4, 0.43, null], "900 K": [0.44, 0.45, 0.47, null]}, "seebeck_mass_in_electron_masses": {"300 K": [0.46, 0.44, 0.36, null], "600 K": [0.38, 0.38, 0.37, null], "900 K": [0.39, 0.39, 0.39, null]}, "highest_power_factor_over_relaxation_time_1e10_W_per_m_K2_s": {"300 K": 2.1, "600 K": 5.1, "900 K": 9.3}, "doping_at_that_power_factor_per_cm3": {"300 K": 4e+19, "600 K": 1e+20, "900 K": 3e+20}, "seebeck_coefficient_at_that_power_factor_microvolt_per_K": {"300 K": -78, "600 K": -74, "900 K": -76}, "gap_of_these_bands_eV": 0.0}, "ground_state": {"method": "r²SCAN", "program": "dft", "energy_above_hull_meV_per_atom": 0, "magnetic_order": "none"}, "notes_on_the_results": {"notes": ["The undoped crystal's own electrons and holes change the coefficient by 10 μV/K or more up to 10¹⁹ per cm³ at 300 K, up to 10²⁰ at 600 K and up to 10²⁰ at 900 K, and the second set's often at heavier doping and lower temperature too. Those values hang on the gap, and on giving electrons and holes the same relaxation time. r²SCAN can close a real gap. HSE06 gives these bands a gap of 0.55 eV.", "The bands have next to no gap or overlap, against a gap or overlap of under 0.05 eV without spin–orbit coupling. A narrow gap or an overlap can change much with the method, and these results with it.", "Within 0.3 eV of their bottom, the conduction bands have minima at a point near k = (1, 0.08, 0) (2 valleys). Here k is in the reciprocal axes of the conventional cell. Valleys with a barrier of under 15 meV between them count as one. Where two bands cross, the interpolation can make the crossing look like a valley.", "The sums count the calculated bands' states within 1.2 eV of the band edges, with BoltzTraP2's limit on the Fermi function's argument (fd._FD_XMAX) set to 60. For the second set, our script finds the mean squared velocity at each energy in bins of 0.005 meV, on up to eight randomly shifted k-meshes.", "BoltzTraP2 interpolated the bands from 841 k-points that symmetry leaves distinct, and misses further points near the edges by about 1 meV. The crystal's lattice planes lie up to 9.3 Å apart, so each k-point near a band edge was put on a line of 16 across the zone, at right angles to those planes. As a check, the sums were repeated with lines of half as many, and with a Fourier series that is smoother from one line to the next, and on a coarser mesh of the interpolated bands, each time with other random shifts. That changes the given tables of Seebeck coefficients and conductivities by 4% or less, with a coefficient's size taken as at least 86 μV/K and at most 500.", "If the real crystal has a gap, even HSE06 may leave it too narrow or closed, since the structure was relaxed without one, which can move the bonds that set it.", "A null Seebeck coefficient at one doping is where the Fermi level would lie over 0.5 eV beyond the gap, which wasn't calculated.", "The highest power factor is sought among the dopings of 10¹⁷ to 10²¹ per cm³ that give the coefficient the carriers' own sign, and leave the Fermi level within 0.5 eV of the gap. At 300, 600 and 900 K its coefficient is under 100 μV/K in size, so the carriers' own conduction of heat would leave a poor thermoelectric.", "The remaining notes are on the crystal's structure and ground state.", "The ground state's bands, in r²SCAN, touch or overlap only slightly, and that functional can close a real gap."]}, "run_times": {"this_property": ["r²SCAN+SOC single point with band energies, 4 runs (18 atoms, 162 k-points): from 59 s (bands at 39 k-points) to 76 s (bands at 78 k-points) on 16 vCPUs (AMD EPYC), summing to 4.5 min.", "r²SCAN+SOC single point with band energies, 4 runs (18 atoms, 162 k-points): from 2.3 min (bands at 174 k-points) to 4.5 min (bands at 173 k-points) on 16 vCPUs (Intel Xeon), summing to 13 min.", "BoltzTraP2, band interpolation and Boltzmann transport, 4 runs (18 atoms, 11 bands): from 28 s to 58 s (both of those: 841 irreducible k-points) on 4 vCPUs (AMD EPYC), summing to 2.5 min.", "BoltzTraP2, band interpolation and search for valleys (18 atoms, 11 bands, 153 irreducible k-points): 8 s on 4 vCPUs (AMD EPYC).", "Together these used 4.9 vCPU-hours."]}}